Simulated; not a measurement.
{"formula": "Zn2Ga2O5", "space_group": "R3m", "property": "Seebeck coefficient against doping and temperature", "of": {"carriers": "holes"}, "method": {"name": "Boltzmann equation at a constant relaxation time, on HSE06's bands with spin–orbit coupling, as our own script fitted them to its levels and r²SCAN's", "program": "The DFT code and BoltzTraP2 26.3.1", "known_error": "In our only tests with gaps over 1 eV in r²SCAN, on three oxides and TiCoSb, whose gaps reach 2.2 eV, it fell short of all 14 measured coefficients, typically by a third. Our checks add no k-points between the lines that a note describes, so a value can occasionally be off by several times what they show, above all where many bands cross near an edge, as in a supercell."}, "notes": ["Each mass is that of one parabolic band with as many holes and the same conductivity or Seebeck coefficient.", "While one sign of carrier conducts, the coefficient depends on how the relaxation time changes with energy, and not on its length. The second set of values has scattering in proportion to the density of states, which in doped crystals missed measurements by more, nearly always falling short, and sometimes had the wrong sign.", "Doping only moves the Fermi level in the static crystal's bands, which is crude at 10²¹ per cm³. Phonon drag and polarons are left out, and whether the crystal can be so doped or so heated isn't calculated.", "The remaining notes are on the crystal's structure and ground state.", "The gap of an oxide of Zn, Cd, In or tetravalent Sn in r²SCAN is often half the real one."], "caution": "Some of these results are doubtful; see the notes after them.", "structure": {"cell": {"a": 3.176, "c": 33.635}, "sites": [["Zn", "3a", 0, 0, 0], ["Zn", "3a", 0, 0, 0.1598], ["Ga", "3a", 0, 0, 0.4133], ["Ga", "3a", 0, 0, 0.5798], ["O", "3a", 0, 0, 0.08], ["O", "3a", 0, 0, 0.2183], ["O", "3a", 0, 0, 0.3538], ["O", "3a", 0, 0, 0.4728], ["O", "3a", 0, 0, 0.9415]], "relaxed_in": "r²SCAN", "starting_structure": "a calculated one from the Alexandria database"}, "values": {"net_doping_per_cm3": [1e+18, 1e+19, 1e+20, 1e+21], "seebeck_coefficient_microvolt_per_K": {"300 K": [720, 521, 324, 131], "600 K": [782, 584, 385, 188], "900 K": [817, 619, 420, 223]}, "seebeck_coefficient_with_scattering_by_density_of_states_microvolt_per_K": {"300 K": [695, 497, 302, 123], "600 K": [767, 569, 371, 175], "900 K": [799, 600, 402, 203]}, "seebeck_coefficient_by_axis_microvolt_per_K": {"a": {"300 K": [719, 521, 323, 131], "600 K": [781, 583, 384, 187], "900 K": [815, 616, 418, 220]}, "c": {"300 K": [null, null, null, null], "600 K": [null, null, null, null], "900 K": [1014, 816, 617, 414]}}, "conductivity_over_relaxation_time_1e18_per_ohm_m_s": {"300 K": [0.011, 0.11, 1.1, 11], "600 K": [0.011, 0.11, 1.1, 11], "900 K": [0.011, 0.11, 1.1, 10]}, "conductivity_over_relaxation_time_by_axis_1e18_per_ohm_m_s": {"a": {"300 K": [0.017, 0.17, 1.7, 17], "600 K": [0.017, 0.17, 1.7, 16], "900 K": [0.016, 0.16, 1.6, 15]}, "c": {"300 K": [null, null, null, null], "600 K": [null, null, null, null], "900 K": [0.00041, 0.0041, 0.042, 0.49]}}, "fermi_level_below_the_valence_band_top_eV": {"300 K": [-0.15, -0.09, -0.03, 0.05], "600 K": [-0.35, -0.23, -0.11, 0.03], "900 K": [-0.57, -0.39, -0.21, -0.01]}, "conductivity_mass_in_electron_masses": {"300 K": [2.5, 2.5, 2.5, 2.5], "600 K": [2.5, 2.5, 2.5, 2.6], "900 K": [2.7, 2.7, 2.7, 2.7]}, "seebeck_mass_in_electron_masses": {"300 K": [5.8, 5.8, 5.7, 5.1], "600 K": [4.7, 4.7, 4.6, 4.3], "900 K": [4.1, 4.1, 4.1, 3.9]}, "highest_power_factor_over_relaxation_time_1e10_W_per_m_K2_s": {"300 K": 20, "600 K": 39, "900 K": 52}, "doping_at_that_power_factor_per_cm3": {"300 K": 7e+20, "600 K": 1e+21, "900 K": 1e+21}, "seebeck_coefficient_at_that_power_factor_microvolt_per_K": {"300 K": 162, "600 K": 188, "900 K": 223}, "gap_of_these_bands_eV": 2.99}, "ground_state": {"method": "r²SCAN", "program": "dft", "energy_above_hull_meV_per_atom": 89, "magnetic_order": "none"}, "notes_on_the_results": {"notes": ["The bands are r²SCAN's, corrected by a fit to HSE06's own levels at 51 k-points. Near the edges the fit misses a point that is left out of it by about 2 meV, on average.", "The bands have a gap of 2.99 eV, against a gap of 1.71 eV in r²SCAN with spin–orbit coupling.", "Within 0.3 eV of their top, the valence bands have maxima at the zone-boundary point k = (0, 0, 1.5) (one valley), at Γ (one valley, 0.01 eV lower) and at the zone-boundary point k = (0, 0, 1.5) (one valley, shared by 2 bands, 0.02 eV lower). Here k is in the reciprocal axes of the conventional cell. Valleys with a barrier of under 15 meV between them count as one. Where two bands cross, the interpolation can make the crossing look like a valley.", "The sums count the calculated bands' states within 1.2 eV of the band edges, with BoltzTraP2's limit on the Fermi function's argument (fd._FD_XMAX) set to 60. For the second set, our script finds the mean squared velocity at each energy in bins of 0.005 meV, on up to eight randomly shifted k-meshes.", "BoltzTraP2 interpolated the bands from 275 k-points that symmetry leaves distinct, and misses further points near the edges by about 1 meV. The crystal's lattice planes lie up to 11.2 Å apart, so each k-point near a band edge was put on a line of 12 across the zone, at right angles to those planes. As a check, the sums were repeated with lines of half as many, and with a Fourier series that is smoother from one line to the next, each time with other random shifts. That changes the given tables of Seebeck coefficients and conductivities by 2% or less, with a coefficient's size taken as at least 86 μV/K and at most 500. The values along an axis are null wherever it conducts under 2% as well as the best, since the fit's errors of a few meV can exceed the bands' own dispersion along it.", "The values without an axis are for grains of all orientations side by side. It can conduct under 5% as well along c as it does at best, so the coefficient there is of little use.", "The highest power factor is sought among the dopings of 10¹⁷ to 10²¹ per cm³ that give the coefficient the carriers' own sign, and leave the Fermi level within 0.5 eV of the gap. At 600 and 900 K it is still rising at one of those limits."]}, "run_times": {"this_property": ["r²SCAN+SOC single point with band energies, 2 runs (9 atoms, 98 k-points): 10 s (bands at 49 k-points) and 10 s (bands at 36 k-points) on 16 vCPUs (AMD EPYC).", "r²SCAN+SOC single point with band energies, 2 runs (9 atoms, 98 k-points): 13 s (bands at 8 k-points) and 17 s (bands at 22 k-points) on 4 vCPUs (AMD EPYC).", "Gaussian-process model of a hybrid's correction to the bands, 3 runs: 1 to 2 s each on 4 vCPUs (Intel Xeon), summing to 4 s.", "HSE06+SOC single point with band energies, 2 runs (9 atoms, 49 k-points, light settings): 67 s (bands at 19 k-points) and 75 s (bands at 24 k-points) on 16 vCPUs (AMD EPYC).", "r²SCAN+SOC single point with band energies, 2 runs (9 atoms, 98 k-points, bands at 97 k-points): 15 s each on 16 vCPUs (Intel Xeon).", "BoltzTraP2, band interpolation and Boltzmann transport, 3 runs (9 atoms, 16 bands): from 20 s (275 irreducible k-points) to 26 s (172 irreducible k-points) on 4 vCPUs (AMD EPYC), summing to 70 s.", "BoltzTraP2, band interpolation and search for valleys (9 atoms, 16 bands, 87 irreducible k-points): 8 s on 4 vCPUs (AMD EPYC).", "Together these used 59 vCPU-minutes."]}}